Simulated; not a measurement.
{"material": "A free film of rutile (P4₂/mnm) TiO2 with (001) faces, 10 layers of cations thick, in a 2×2 cell, at its crystal's own lattice, with 4 × (O replaced by NH) on each face of the cell", "series": ["A free film of rutile (P4₂/mnm) TiO2 with (001) faces, 10 layers of cations thick, in a 2×2 cell, at its crystal's own lattice, with both faces ended alike. What changes is the ending."], "method": "Plane-wave PAW DFT in VASP 6.6.1, with static nuclei and a 600 eV cutoff, on a neutral periodic film of Ti40O72N8H8 with 14 Å of vacuum and a dipole correction. It was cut from the crystal's r²SCAN+rVV10 structure (indexed on a cell of 4.584, 4.584 and 2.951 Å at 90.0°, 90.0° and 90.0°), with a face of 9.168 × 9.168 Å at 90.0°. Energies are on a 1×1 k-mesh that is shifted off Γ. Levels are on a 2×2 one with Γ, which can miss a band's edge, and so are HSE06's energies, as differences from r²SCAN+rVV10's. One-shot HSE06 is HSE06's energy and levels on r²SCAN+rVV10's orbitals, without self-consistency. There is no vibrational energy, substrate or electrode. The learned potential PET-MAD, with an electrostatic term of ours, relaxed 1229 arrangements of a face on 1 cut of the crystal, with the inside held, and then 48 whole films. With its steps, r²SCAN+rVV10 relaxed 6 structures, and this is the lowest that keeps the phase. The others ended +0.22, +0.31, +1.00, +1.09 and +1.13 eV from it. No larger cell was searched, and no other phase unless the film fell into it. Its cations were cut only as they can be in the face's smallest cell. Every atom was free, with no symmetry. The other functionals' values are single points on that structure and on its crystal's. By our own marks, a film keeps its phase if at most a twentieth of its middle layers' bonds break, as few are new, and as vectors they lie within 0.35 Å of the crystal's on average. A bond that moves by over 1.2 Å counts as broken.", "known_errors": ["We have no measured energy for this sort of ending.", "The crystals' ionisation energies in HSE06, one-shot or self-consistent, against 9 from photoemission on oxides and GaN: 7% off on average (our mark is 10%), and 3 are too large in size; the changes between them are 71% off (mark 50%), and 24 of 27 go the right way. This missed our marks.", "A search with twice the effort, from another seed, found a lower form, by over 0.02 J/m², in 3 of 34 films with an ending or moved ions that keep their phase. The largest gain was 0.09 J/m², or 8% of their mean surface energy.", "The records give the forms so found, but a film with no such start may have missed as much.", "With hydrogen on the faces, the levels depend on which of several nearly tied arrangements is lowest. In 33 of our first 94 watered films with several forms, those within 0.1 eV of each other differed by over 0.5 eV in the vacuum's step, and by up to 1.9 eV, or 30% of an ionisation energy.", "In PBEsol, Quantum ESPRESSO's energies for each area differ from VASP's by 1.1% on average, in 82 of our bare films.", "On average over the 83 of our bare TiO2 films that had both, one-shot HSE06 differs from self-consistent HSE06 by 1.2% in the energy for each area, -0.04 eV (-0.4%) in the ionisation energy and +0.40 eV (+10.1%) in the gap.", "All these functionals put the anatase, brookite and α-PbO₂-type crystals under rutile, but calorimetry has the first two 27 and 7 meV per cation over it (Ranade et al., 2002), so comparisons of TiO2's phases are biased against rutile."], "thickness_at_the_crystal's_density_nm": 1.48, "r²SCAN+rVV10_phase": "Of the 144 bonds that its middle has as cut, it has broken 0, and it has made 0 new. As vectors they lie 0.19 Å from the crystal's. The coordination there is 5.6. So it keeps its phase.", "energies": {"about": "The film's energy over that of its crystal and the gases, for the area of its two faces, so it's their mean. The cell takes up 8 NH3 and gives off 8 H2O, as free molecules at 0 K.", "surface_energy_J_per_m2": {"r²SCAN+rVV10": 2.487, "r²SCAN": 2.261, "PBEsol": 2.026, "LDA": 2.318, "one-shot HSE06": 2.062, "spread_as_percent_of_the_main_value": 19}, "the_compound's_usual_phase": "rutile (P4₂/mnm)", "the_film's_energy_over_that_phase's_crystal_and_the_gases_meV_per_cation": {"r²SCAN+rVV10": 652.3, "r²SCAN": 593.1, "PBEsol": 531.5, "LDA": 608.1, "one-shot HSE06": 541.0}, "coverage": "4.76 × (O replaced by NH) per nm²", "energy_of_the_change_from_the_bare_film_eV": {"for": "each (O replaced by NH)", "r²SCAN+rVV10": 1.072, "r²SCAN": 1.084, "PBEsol": 0.936, "LDA": 0.958, "one-shot HSE06": 0.98, "methods_agree_on_the_sign": "yes"}}, "r²SCAN+rVV10_stress": {"about": "The film's stress beyond its crystal's, as the mean of its two faces. It's positive where a face would shrink, and x is along the cell's first axis.", "surface_stress_N_per_m": {"xx": 1.19, "yy": 1.25, "xy": -0.2}}, "levels_eV": {"the_top's_vacuum_over_the_bottom's": {"r²SCAN+rVV10": -0.02, "r²SCAN": -0.02, "PBEsol": -0.02, "LDA": -0.02}, "about_the_edges": "Against the vacuum beside each face. The film's own edges are its last filled and first empty levels, wherever in the film they lie. The crystal's edges are those of the bulk, placed by the mean potential at the middle layers' cations, so they leave out surface states and confinement.", "the_film's_own_edges": {"r²SCAN+rVV10": {"top": {"ionisation_energy": 5.68, "electron_affinity": 3.37}, "bottom": {"ionisation_energy": 5.69, "electron_affinity": 3.38}, "gap": 2.31}, "one-shot HSE06": {"top": {"ionisation_energy": 6.1, "electron_affinity": 2.49}, "bottom": {"ionisation_energy": 6.12, "electron_affinity": 2.51}, "gap": 3.61}}, "the_crystal's_edges": {"r²SCAN+rVV10": {"top": {"ionisation_energy": 5.63, "electron_affinity": 3.41}, "bottom": {"ionisation_energy": 5.64, "electron_affinity": 3.43}, "gap": 2.22}, "one-shot HSE06": {"top": {"ionisation_energy": 6.31, "electron_affinity": 2.49}, "bottom": {"ionisation_energy": 6.33, "electron_affinity": 2.51}, "gap": 3.82}}, "change_in_the_crystal's_ionisation_energy_from_the_bare_film_as_the_faces'_mean": {"r²SCAN+rVV10": -0.33, "one-shot HSE06": -0.32, "methods_agree_on_the_sign": "yes"}}, "r²SCAN+rVV10_structure": {"about": "Coordinations are Hoppe's effective ones, with their weighted bond lengths. An anion's charge is Bader's, with its hydrogens'. A face's anions are those down to 1.2 Å under its outer layer of cations.", "space_group_within_0.05_A": "P2", "its_cut_leaves_two_like_faces": true, "the_crystal": {"coordination": 6.0, "bond_A": 1.954, "bader_charge_e": 2.37, "anions": ["16 O on 3 cations at 1.95 Å, -1.18 e"]}, "layers_of_cations_from_the_top": {"coordination": [3.8, 4.5, 5.7, 5.5, 5.8, 5.8, 5.4, 5.8, 4.5, 3.8], "bond_A": [1.856, 1.912, 1.955, 1.939, 1.947, 1.947, 1.934, 1.959, 1.908, 1.858], "bader_charge_e": [2.16, 2.27, 2.33, 2.34, 2.36, 2.36, 2.34, 2.33, 2.27, 2.16]}, "spacings_between_them_A": [1.157, 1.642, 1.376, 1.58, 1.4, 1.578, 1.381, 1.645, 1.147], "their_changes_from_the_crystal's_percent": [-21.6, 11.3, -6.7, 7.1, -5.1, 7.0, -6.4, 11.5, -22.3], "each_face's_anions_and_any_foreign_ones_inside": {"top": ["2 N on 3 cations at 1.95 Å, -1.42 e", "2 NH2 on 1 cation at 1.89 Å, -0.48 e", "4 O on 2 cations at 1.83 Å, -1.10 e", "4 O on 3 cations at 2.01 Å, -1.23 e"], "bottom": ["2 N on 3 cations at 1.94 Å, -1.42 e", "2 NH2 on 1 cation at 1.89 Å, -0.48 e", "4 O on 2 cations at 1.83 Å, -1.10 e", "4 O on 3 cations at 2.01 Å, -1.24 e"]}, "cell_A": [[9.168, 0.0, 0.0], [0.0, 9.168, 0.0], [0.0, 0.0, 31.6]], "fractional_positions": {"H": "0.2601 0.2127 0.7790; 0.7412 0.2855 0.7789; 0.4200 0.1693 0.7582; 0.5827 0.3311 0.7578; 0.9179 0.3309 0.2426; 0.0812 0.1693 0.2424; 0.0375 0.0103 0.2210; 0.9643 0.4888 0.2210", "N": "0.3298 0.2323 0.7547; 0.6717 0.2663 0.7546; 0.3621 0.8149 0.6666; 0.6395 0.6833 0.6666; 0.5707 0.3892 0.3326; 0.4308 0.1089 0.3326; 0.0192 0.0784 0.2457; 0.9819 0.4206 0.2457", "O": "0.1206 0.8798 0.7160; 0.8810 0.6181 0.7160; 0.9136 0.0832 0.7137; 0.0880 0.4148 0.7137; 0.6378 0.9548 0.7108; 0.3640 0.5433 0.7108; 0.1738 0.1609 0.6713; 0.8280 0.3370 0.6713; 0.1320 0.6460 0.6600; 0.8698 0.8521 0.6600; 0.3740 0.3446 0.6582; 0.6279 0.1533 0.6581; 0.1098 0.9181 0.6203; 0.8920 0.5799 0.6203; 0.3985 0.0722 0.6192; 0.6033 0.4257 0.6192; 0.1017 0.3867 0.6175; 0.9002 0.1113 0.6175; 0.3923 0.5987 0.6116; 0.6095 0.8993 0.6116; 0.3584 0.3355 0.5714; 0.6433 0.1625 0.5714; 0.1436 0.6535 0.5708; 0.8582 0.8445 0.5708; 0.1576 0.1480 0.5703; 0.8442 0.3500 0.5703; 0.3454 0.8476 0.5679; 0.6564 0.6505 0.5679; 0.0996 0.4011 0.5252; 0.9021 0.0970 0.5252; 0.3988 0.5929 0.5242; 0.6029 0.9051 0.5242; 0.0984 0.8988 0.5226; 0.9033 0.5993 0.5225; 0.4044 0.0971 0.5217; 0.5974 0.4009 0.5216; 0.1523 0.1519 0.4784; 0.8493 0.3462 0.4784; 0.3516 0.8443 0.4768; 0.6500 0.6538 0.4767; 0.3431 0.3505 0.4765; 0.6586 0.1476 0.4765; 0.1529 0.6473 0.4744; 0.8488 0.8508 0.4744; 0.5978 0.4039 0.4314; 0.4038 0.0942 0.4314; 0.8991 0.5938 0.4304; 0.1026 0.9043 0.4304; 0.0876 0.3927 0.4284; 0.9140 0.1054 0.4284; 0.4061 0.6050 0.4283; 0.5955 0.8930 0.4283; 0.3503 0.3570 0.3876; 0.6513 0.1411 0.3876; 0.1381 0.6477 0.3819; 0.8635 0.8504 0.3819; 0.8250 0.3520 0.3815; 0.1766 0.1462 0.3815; 0.3313 0.8565 0.3795; 0.6703 0.6416 0.3795; 0.9074 0.1243 0.3418; 0.0942 0.3739 0.3417; 0.3993 0.6163 0.3396; 0.6023 0.8818 0.3396; 0.9123 0.5753 0.3289; 0.0893 0.9229 0.3289; 0.2943 0.3864 0.2895; 0.7073 0.1119 0.2895; 0.1660 0.6623 0.2863; 0.8358 0.8360 0.2863; 0.6311 0.6303 0.2833; 0.3706 0.8678 0.2833", "Ti": "0.2634 0.3375 0.7070; 0.7383 0.1605 0.7070; 0.2410 0.7189 0.7013; 0.7608 0.7791 0.7013; 0.0433 0.9954 0.6764; 0.9585 0.5026 0.6764; 0.5203 0.9572 0.6588; 0.4816 0.5407 0.6588; 0.2535 0.2293 0.6190; 0.7486 0.2684 0.6190; 0.2415 0.7613 0.6122; 0.7602 0.7367 0.6122; 0.0139 0.4879 0.5764; 0.9880 0.0099 0.5764; 0.5027 0.4874 0.5678; 0.4992 0.0106 0.5678; 0.2497 0.2537 0.5246; 0.7521 0.2443 0.5246; 0.2528 0.7526 0.5195; 0.7490 0.7453 0.5195; 0.9964 0.5065 0.4795; 0.0053 0.9915 0.4795; 0.4997 0.5059 0.4761; 0.5019 0.9922 0.4760; 0.7653 0.2443 0.4328; 0.2363 0.2538 0.4328; 0.2373 0.7355 0.4229; 0.7643 0.7626 0.4229; 0.5178 0.5041 0.3855; 0.4838 0.9940 0.3855; 0.9813 0.4936 0.3828; 0.0203 0.0046 0.3828; 0.7142 0.2299 0.3411; 0.2874 0.2683 0.3411; 0.7487 0.7049 0.3230; 0.2530 0.7934 0.3230; 0.4706 0.5089 0.2979; 0.5310 0.9893 0.2979; 0.0852 0.4883 0.2936; 0.9164 0.0100 0.2936"}}, "run_times": ["a search of the faces with the learned potential PET-MAD, 5 runs (30 to 128 atoms): 91 to 1,767 s each on 16 vCPUs (AMD EPYC, Intel Xeon).", "relaxations with the learned potential PET-MAD (128 atoms): 80 s on 8 vCPUs (AMD EPYC).", "a film's PBEsol single point in Quantum ESPRESSO (30 atoms): 217 s on 16 vCPUs (AMD EPYC).", "a crystal's PBEsol single point in Quantum ESPRESSO (6 atoms): 32 s on 8 vCPUs (AMD EPYC)."]}